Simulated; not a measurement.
{"formula": "Y2PtZn", "space_group": "P2_1/m", "property": "electric field gradients and quadrupole couplings", "method": {"name": "r²SCAN", "program": "dft", "known_error": "These runs use's own PAW data, which differ from the ground state's."}, "notes": ["The gradients are for atoms at rest. Vzz is the tensor's principal value of largest size. A coupling is the size of eQVzz/h, for the isotope's tabulated quadrupole moment Q (Stone, IAEA, INDC(NDS)-0833, 2021). A site's number counts its element's sites in the structure's order.", "Spin–orbit coupling is left out, which can move the gradients at and beside Pt. In our tests it moved some heavy elements' by next to nothing, and Bi's in Bi₂Se₃ by over half.", "We haven't compared a gradient at Pt with measurement, so the known error doesn't cover it."], "caution": "Some of these results are doubtful; see the notes after them.", "values": {"sites": {"Y1": {"Vzz_1e21_V_per_m2": 2.28, "asymmetry": 0.96}, "Y2": {"Vzz_1e21_V_per_m2": 1.52, "asymmetry": 0.49}, "Pt": {"Vzz_1e21_V_per_m2": 23.4, "asymmetry": 0.31, "Vzz_axis": "at 81° to its shortest bond (to Zn)"}, "Zn": {"Vzz_1e21_V_per_m2": 6.45, "asymmetry": 0.03, "isotope": "67Zn", "quadrupole_coupling_size_MHz": 19.0, "highest_NQR_line_MHz": 5.7}}}, "structure": {"cell": {"a": 5.831, "b": 4.477, "c": 7.519, "beta": 112.75}, "sites": [["Y", "2e", 0.2121, 0.25, 0.4302], ["Y", "2e", 0.2335, 0.25, 0.9169], ["Pt", "2e", 0.645, 0.25, 0.2902], ["Zn", "2e", 0.6683, 0.25, 0.7939]], "relaxed_in": "r²SCAN", "starting_structure": "a calculated one from the Alexandria database"}, "ground_state": {"method": "r²SCAN", "program": "dft", "energy_above_hull_meV_per_atom": 0, "magnetic_order": "none"}, "notes_on_the_results": {"notes": ["By Löwdin's projections in the DFT code, Pt's d orbitals hold 9.04 electrons, and dxy + dx²−y² − (dxz + dyz)/2 − dz² is −0.01, with z along the axis of Vzz. These counts move charge from anions to cations, so they compare only between sites with like neighbours, and to about 0.03 electron. A positive imbalance makes Vzz more positive, but uneven p orbitals, which aren't counted, often outweigh it.", "The gradient at Pt is what is left of large parts that cancel.", "At Y1, Y2 and Zn, a coarser mesh of k-points may change the gradient by up to a quarter, or by 0.04 × 10²¹ V/m² where it is small.", "Where the asymmetry is near 1, Vzz's sign and axis say little.", "The remaining notes are on the crystal's structure and ground state.", "Learned potentials relaxed some other structures of this formula and put them higher, and DFT didn't calculate them, so one may still be lower."]}, "run_times": {"this_property": ["r²SCAN single point with electric field gradients (8 atoms, 2,160 k-points): 60 s on 16 vCPUs (Intel Xeon).", "r²SCAN single point with electric field gradients on a coarser k-mesh as a check (8 atoms, 1,080 k-points): 44 s on 4 vCPUs (Intel Xeon).", "r²SCAN single point (8 atoms, 490 k-points): 20 s on 16 vCPUs (AMD EPYC).", "Together these used 24 vCPU-minutes."]}}